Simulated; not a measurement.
{"formula": "CaAsI", "space_group": "P2_1/m", "property": "relaxed structure and formation energy", "method": {"name": "r²SCAN+rVV10", "program": "dft", "known_error": "On layered crystals in our tests, it missed measured formation enthalpies by 0.08 eV per atom and volumes by 1.9% on average. Its competing phases and elements may have used any of our builds. Put on one zero, their energies agreed within 0.13 meV per atom in nine of ten, but about one magnetic run in fifty ended in another state."}, "notes": ["The values with spin–orbit coupling rest on a further run, with no atom moved. All the others leave it out.", "The hull is built from a list of measured and predicted phases of these elements, in the same method. Most of those were relaxed by a learned potential and then loosely by DFT, which in a few left the potential's cell as it was.", "The formation energy is relative to fcc Ca, grey As and solid I₂.", "Our list of phases has no other structure of this formula, so none was compared."], "caution": "Some of these results are doubtful; see the notes after them.", "structure": {"cell": {"a": 4.082, "b": 3.962, "c": 10.727, "beta": 91.37}, "sites": [["Ca", "2e", 0.2299, 0.25, 0.2153], ["As", "2e", 0.7009, 0.25, 0.0046], ["I", "2e", 0.2595, 0.25, 0.6469]], "relaxed_in": "r²SCAN+rVV10", "before_relaxation": {"source": "a calculated one from the Alexandria database", "space_group": "P2_1/m", "cell": {"a": 4.099, "b": 4.001, "c": 11.64, "beta": 91.21}, "sites": [["Ca", "2e", 0.2327, 0.25, 0.2009], ["As", "2e", 0.703, 0.25, 0.0042], ["I", "2e", 0.2581, 0.25, 0.669]]}}, "values": {"formation_energy_eV_per_atom": -1.366, "energy_above_hull_meV_per_atom": 13, "cohesive_energy_eV_per_atom": 3.61, "band_gap_eV": 0.0, "states_at_fermi_level_per_eV_per_atom": 0.06, "unenhanced_sommerfeld_coefficient_mJ_per_K2_per_mol_of_atoms": 0.15, "density_g_per_cm3": 4.63, "volume_Å3_per_atom": 28.91, "magnetic_order": "none", "formation_energy_with_spin_orbit_eV_per_atom": -1.356, "band_gap_with_spin_orbit_eV": 0.0, "states_at_fermi_level_with_spin_orbit_per_eV_per_atom": 0.06, "dimensions_of_bonding": 2, "is_polar": false, "nearest_neighbours_Å": {"As–As": 2.57, "Ca–As": 3.0, "Ca–I": 3.2}, "neighbours": {"Ca": "4 As (1 at 3.00, 1 at 3.09 and 2 at 3.10 Å) and 4 I (2 at 3.20 and 2 at 3.21 Å)", "As": "2 As at 2.57 Å (101° apart) and 4 Ca (1 at 3.00, 1 at 3.09 and 2 at 3.10 Å)", "I": "4 Ca (2 at 3.20 and 2 at 3.21 Å)"}, "shortest_distances_of_other_pairs_Å": {"Ca–Ca": 3.96}, "lowest_mixture_of_other_formulas": [{"formula": "CaAs3", "space_group": "P-1", "share_of_atoms": 0.381, "formation_energy_eV_per_atom": -0.69, "structure_is_from": "the Materials Project"}, {"formula": "Ca3AsI3", "space_group": "I4_132", "share_of_atoms": 0.333, "formation_energy_eV_per_atom": -1.765, "structure_is_from": "the Materials Project"}, {"formula": "CaI2", "space_group": "P-3m1", "share_of_atoms": 0.286, "formation_energy_eV_per_atom": -1.849, "structure_is_from": "the Materials Project"}], "energy_above_that_mixture_meV_per_atom": 13}, "notes_on_the_results": {"notes": ["DFT reaches this structure both by itself and after a learned potential has taken the relaxation's first steps. No distortion of lower symmetry was looked for, except any that an order of spins or orbitals brings, so the crystal may be unstable against one.", "The states at the Fermi level are averaged over about 0.1 eV. Its bands overlap so little that this average may be what gives it most of them, so they and the Sommerfeld coefficient are only rough.", "Through its 4 As and 4 I, Ca shares faces with 4 Ca, edges with 4 Ca, and corners with 4 Ca.", "The strongest bonds, judged by their lengths, form layers, and the shortest contact between those is I–I at 4.24 Å.", "The relaxed crystal is itself among the listed phases, one from Alexandria.", "No moments survive from a start with parallel spins.", "It has no gap, as the valence and conduction bands overlap, by at least 0.16 eV.", "With spin–orbit coupling it has no gap, as the valence and conduction bands overlap by at least 0.11 eV. Without it there is none, as they overlap by at least 0.16 eV. The two overlaps come from different k-points, so a change in them needn't all be the coupling's.", "Its bands, in r²SCAN+rVV10, touch or overlap only slightly, and that functional can close a real gap."]}, "run_times": {"relaxation_and_ground_state": ["The learned potential PET-MAD, first guess at the structure, which DFT may not use (6 atoms): 16 s on 4 vCPUs (AMD EPYC).", "r²SCAN+rVV10 single point, 2 runs (6 atoms, spin-polarised): 11 s (60 k-points) and 11 s (50 k-points) on 4 vCPUs (AMD EPYC).", "r²SCAN+rVV10 relaxation, 2 runs (6 atoms): 14 s (240 k-points, 7 steps) and 18 s (100 k-points, 8 steps) on 16 vCPUs (Intel Xeon).", "r²SCAN+rVV10 relaxation, 2 runs (6 atoms): 10 s (50 k-points, 7 steps) and 10 s (60 k-points, 6 steps) on 4 vCPUs (AMD EPYC).", "r²SCAN+rVV10 single point with band energies, 2 runs (6 atoms, 120 k-points): 7 s (bands at 214 k-points) and 16 s (bands at 1,222 k-points) on 16 vCPUs (Intel Xeon).", "r²SCAN+rVV10 single point with band energies, 2 runs (6 atoms, 120 k-points): 6 s (bands at 20 k-points) and 8 s (bands at 82 k-points) on 4 vCPUs (AMD EPYC).", "r²SCAN+rVV10 single point with density of states (6 atoms, 112 k-points, 896-point k-mesh for the density of states): 14 s on 16 vCPUs (Intel Xeon).", "r²SCAN+rVV10+SOC single point with density of states (6 atoms, 112 k-points, 896-point k-mesh for the density of states): 30 s on 16 vCPUs (Intel Xeon).", "r²SCAN+rVV10+SOC single point with band energies (6 atoms, 112 k-points, bands at 15 k-points): 11 s on 16 vCPUs (Intel Xeon).", "Together these used 34 vCPU-minutes."]}}